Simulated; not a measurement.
{"film": "amorphous In₂O₃", "defect": "one F in place of an O", "series": "F atoms in place of O in amorphous In₂O₃, from site to site", "method": "Plane-wave PAW DFT in our DFT code, at the one k-point (¼, ¼, ¼) and at the film's own fixed lattice. r²SCAN found the structures, with the middle of a smooth cutoff at 330 eV in the searches and then at 540 eV. HSE06, DD-PBE0 and HISS are single points at those structures, at 510 eV. DD-PBE0 has 1/ε∞ = 0.243 of exact exchange, by the film's calculated ε∞, and HISS is a double range-separated hybrid. An even number of electrons was relaxed without spin, and then tested for a lower magnetic state in r²SCAN, but not in the hybrids. \"HSE06, relaxed\" is no single point, but has each structure converged again in HSE06. At each charge DFT relaxed starting structures about the site. Where a first round of those gave a form of the wanted sort, with an even number of electrons, a learned potential proposed more. The lowest form of that sort was taken, which needn't be the lowest in the cell. Where hops were searched, it then settled, step by step, into any lower minimum that it reaches with its charge kept, either over less than 0.2 eV or, if that minimum is no hop away, by a way no higher than its lowest hop. The film wasn't annealed about it. At +1 it's the ion F⁻ at the chosen O's site, or within 2.5 Å of it. At −1, r²SCAN searched for a form that traps two further electrons on metals, of which one lies within 4.2 Å of that site or of the ion. Where there is none, or the level (+1/−1) lies over the conduction edge, it's a shallow donor as far as this search shows, and any such trap is at most metastable. Its starts had the ion at or beside its site, so that form and level are for an ion that has had no time to diffuse away. Parting into a neutral vacancy and a distant ion is often lower, and is estimated apart, where both were calculated. That adds the vacancy's formation energy to that of the added ion that is its cell's lowest in r²SCAN, with no interaction or barrier. Charge 0 wasn't searched, since all three traps of one electron that we tested gave it to the band in a larger cell. A formation energy has the Fermi level at the same method's conduction edge, counts F from ½F₂ and O from ½O₂ at rest, and has Kumagai and Oba's correction for a charge's images. A level (q/q′) is the Fermi level at which those charges' lowest forms tie. Unless they say otherwise, levels are counted from the same method's conduction edge in the perfect cell, with its atoms at rest, so a positive one is in the band. The valence edge is that cell's highest filled level, and a level under it means that the holes would rather be in the band. Two charges' forms may lie at different places, and what is calculated from both then includes the energy of that move. The edges are from a 2×2×2 mesh through Γ. Electrons that spread over more than a quarter of the atoms are the band's, and give no value. Atoms' charges and spins, lengths and harmonic wavenumbers are r²SCAN's, the last with all but the defect's own atoms held. A free energy adds the ideal gases, those atoms' modes and an O₂'s spin states, less the chosen O's three modes for each O of the film that those atoms include or replace, and no other change in the film's vibrations or edges. To see whether the glass itself had relaxed, each of r²SCAN's forms was undone and relaxed, which can miss a gain. A form one hop away wasn't, and may include one. It's the end of a hop that was recorded, and others may end lower. In, Ga and Zn count as bonded to O, F or N within 2.65, 2.35 and 2.5 Å, and to Cl within 0.35 more. Two anions are bonded within 2.1 Å, or 2.3 with Cl. A metal's count of O leaves out an added O₂. Its bond to O is broken or made if it passes that length by 0.15 Å on both sides. Coordinates are in Å from the middle of the defect's anions, or from the O that has most of a lone hole, as are a form's distances to the chosen site and to other forms. The film's change leaves out any atom that is added or taken out, with its bonds.", "film's_making": "The film is modelled by 7 cubic, periodic and stoichiometric cells of 180 atoms, with no surface and no hydrogen of their own. A learned potential cooled each from a melt, at 30 K/ps from 1,900 to 700 K, at no pressure. Most compositions were cooled more slowly, but those like this one then tend to crystallise. 5 more of this film's cells were dropped for beginning to crystallise. r²SCAN relaxed the cells to zero pressure, though a cube keeps a shear stress of about 1 GPa, and aged them: it put a vacancy (neutral, and +2) or a proton at each O, or a hydride beside each metal atom, relaxed, undid that and relaxed again, and kept any form that was over 0.04 eV lower with no O–O or metal–metal bond. A wider search can still find lower ones. A sputtered or ALD film isn't made so, and its structure may differ.", "known_errors": "At 30 sites of ten such defects in three compositions, r²SCAN's search was repeated with up to twice the starts and other random shakes. Of their 55 forms, 51 kept their energy within 0.05 eV. The other four differed by 0.3 to 0.5 eV (20 to 35% of r²SCAN's mean gap), two each way, so a search can miss a lower form. The two that fell were among the five traps beside F or Cl, so the level (+1/−1) may well be too high, there by 0.15 eV. In cells four times as large, relaxed again in r²SCAN at the lower cutoff and with no new search, 55 formation energies moved by 0.13 eV, and 39 levels by 0.12 (root mean squares; both about 9% of that gap). Those of charged added O, of two holes and of two trapped electrons moved by up to 0.5. At the same structures, 16 r²SCAN levels differed in VASP by 0.04 eV, and 47 formation energies by 0.08 (root mean squares; 3 and 6% of that gap). From each method's conduction edge, 27 two-electron levels of added O, and of N, F or Cl in an O's place, lay on average 0.60 eV higher in r²SCAN than in the RPA with G₀W₀'s edge, and 0.42 higher in HSE06 (20 and 14% of G₀W₀'s gap). DD-PBE0's and HISS's differed from the RPA's by 2 and 4% of it (root mean squares).", "lab_check": "No energy or level of this defect in an amorphous film was compared with a measurement, so those and their trends with composition are unchecked. In crystals, the enthalpies of making ZnF₂ and GaF₃ from their metals' oxides and F₂, with O₂ given off, were compared with measured ones, at 298 K and with r²SCAN's harmonic modes. HSE06's were 2.5% off (0.05 eV for each F; a root mean square), within our bar of 0.2 eV, r²SCAN's and DD-PBE0's 3%, and HISS's 6%. In crystalline In₂O₃ and ZnO, r²SCAN's search found no form that traps further electrons. That agrees with measured films of In₂O₃ and (Mg,Zn)O, in which F is a shallow donor, though most of their F gives no carrier. HSE06's gap of amorphous InGaZnO₄ is 21% under measured ones, and DD-PBE0's and HISS's are 8 to 9% over.", "cell": {"atoms": "In72 O108", "side_Å": 13.59, "film's_density_g/cm³": 6.77}, "site": "cell 7, site 129 (In4), an O that was chosen at random, apart from its cell's others", "that_O_in_the_perfect_film": {"its_metals_(and_how_many_O_each_has)": "In at 2.09 Å (6 O), In at 2.14 Å (6 O), In at 2.21 Å (5 O), In at 2.27 Å (6 O)", "Bader_charge_e": -1.3, "electron's_potential_energy_over_the_mean_at_O_eV": 0.04, "atoms_within_3.5_Å_of_it_xyz": "O 0.00 0.00 0.00; In -1.48 -0.44 1.40; In -0.89 -0.57 -1.86; In 1.23 -1.83 0.15; In 1.64 1.34 -0.83; O 0.66 0.59 -2.54; O 0.18 -1.89 1.96; O -2.49 -1.32 -0.56; O 2.78 -0.55 -0.51; O 0.27 -2.46 -1.62; O -1.15 1.50 2.35; O 2.27 1.61 1.21; O 0.43 3.14 -0.69; O -2.34 1.15 -2.00; In 0.91 2.10 2.65"}, "cell's_gap_eV": {"r²SCAN": 1.05, "HSE06": 2.04, "DD-PBE0": 2.67, "HISS": 3.0, "HSE06, relaxed": 2.14}, "calculated_static_permittivity_in_the_correction": 15.9, "charges": [{"charge": "+1", "starting_structures": "25", "it_is": "a fluoride ion", "its_anions": [{"atom": "F", "its_metals_(and_how_many_O_each_has)": "In at 2.17 Å (5 O), In at 2.23 Å (5 O), In at 2.37 Å (5 O), In at 2.64 Å (5 O)", "Bader_charge_e": -0.81}], "from_the_chosen_site_Å": 0.23, "film's_change": {"furthest_move": "O by 0.23 Å"}, "atoms_within_3.5_Å_xyz": "F 0.00 0.00 0.00; In -1.49 -0.69 1.41; In -0.85 -0.72 -1.94; In 1.84 1.19 -0.90; In 1.36 -2.25 0.14; O 0.75 0.42 -2.50; O 0.24 -1.98 1.86; O -2.35 -1.43 -0.53; O -1.05 1.24 2.31; O 2.32 1.35 1.17; O 2.77 -0.83 -0.50; O 0.21 -2.53 -1.58; O 0.60 2.97 -0.73; O -2.23 0.99 -2.00; In -1.37 2.81 -1.29; In 1.01 1.90 2.62", "its_own_atoms'_wavenumbers_cm⁻¹": [388, 315, 164], "formation_energy_eV": {"r²SCAN": -1.7, "HSE06": -1.55, "DD-PBE0": -1.28, "HISS": -1.22, "HSE06, relaxed": -1.51}, "of_which_the_images'_correction_in_r²SCAN_eV": 0.09, "to_add_for_a_free_energy_eV": {"against": "1 bar of F₂ and 0.2 bar of O₂", "100 °C": -0.07, "250 °C": -0.1, "400 °C": -0.13}}, {"charge": "−1", "starting_structures": "28, of which 28 shared their charge with a band, or had no bond to hold it", "no_form": "r²SCAN found none here, and the hybrids weren't tried."}], "levels_from_the_conduction_edge_eV": "None was found: in r²SCAN no form kept further electrons at the defect, so there it's probably a shallow donor.", "formation_energy_of_this_site's_bare_vacancy,_before_any_settling_elsewhere,_by_charge_eV": {"+2": {"r²SCAN": 2.61, "HSE06": 2.62, "DD-PBE0": 3.19, "HISS": 3.71, "HSE06, relaxed": 2.69}, "0": {"r²SCAN": 3.47, "HSE06": 3.22, "DD-PBE0": 3.23, "HISS": 3.68, "HSE06, relaxed": 3.22}}, "energy_of_filling_it_from_½F₂,_with_electrons_at_the_conduction_edge_eV": {"from charge 0 to +1": {"r²SCAN": -5.17, "HSE06": -4.77, "DD-PBE0": -4.51, "HISS": -4.9, "HSE06, relaxed": -4.73}, "from charge +2 to +1": {"r²SCAN": -4.31, "HSE06": -4.17, "DD-PBE0": -4.46, "HISS": -4.93, "HSE06, relaxed": -4.2}}, "if_it_parts_into_that_vacancy_and_a_distant_ion": {"added_ions_compared_in_this_cell": 2, "formation_energy_of_the_lowest_at_−1_eV": {"r²SCAN": -3.13, "HSE06": -3.06, "DD-PBE0": -3.34, "HISS": -3.7, "HSE06, relaxed": -3.09}, "its_sum_with_the_neutral_vacancy's_eV": {"r²SCAN": 0.33, "HSE06": 0.16, "DD-PBE0": -0.11, "HISS": -0.02, "HSE06, relaxed": 0.13}, "level_(+1/−1)_with_that_sum,_from_the_conduction_edge_eV": {"r²SCAN": 1.02, "HSE06": 0.86, "DD-PBE0": 0.58, "HISS": 0.6, "HSE06, relaxed": 0.82}, "note": "The bare vacancy is shallow in r²SCAN, so the band may take its electrons."}, "note_on_the_runs": "A run of rough relaxations has up to four, with the time of all and the steps of the longest.", "run_times": ["rough r²SCAN relaxations of a search, in our DFT code, 17 runs (180 atoms): 84 to 1,441 s each on 4 vCPUs (AMD EPYC, Intel Xeon).", "relaxations with a learned potential, and not DFT (180 atoms): 6 s on one shared H100.", "r²SCAN relaxation and single point, in our DFT code (180 atoms): 552 s on 8 vCPUs (Intel Xeon).", "single points in HSE06, DD-PBE0, HISS, with the search for lower states, in our DFT code (180 atoms): 46 s on one H100.", "HSE06 relaxation and single point, in our DFT code, 2 runs (180 atoms): 21 to 32 s each on one H100.", "r²SCAN force constants by finite differences, in our DFT code, 2 runs (180 atoms): 282 to 603 s each on 8 vCPUs (AMD EPYC, Intel Xeon).", "the molecule F₂ in each method, with its modes, in our DFT code (2 atoms): 136 s on 8 vCPUs (AMD EPYC).", "the molecule O₂ in each method, in our DFT code (2 atoms): 53 s on one H200.", "rough r²SCAN relaxations of a search, in our DFT code (180 atoms): 52 s on 8 vCPUs (AMD EPYC).", "r²SCAN relaxation and single point, in our DFT code (180 atoms): 17 s on one H200.", "single points in HSE06, DD-PBE0, HISS, with the search for lower states, in our DFT code (180 atoms): 46 s on one H200.", "single points in r²SCAN, HSE06, DD-PBE0, HISS, with the search for lower states, in our DFT code (180 atoms): 144 s on one H200.", "single points in HSE06, with the search for lower states, in our DFT code (180 atoms): 45 s on one H200."]}